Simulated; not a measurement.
{"formula": "BaLaCo4As4", "space_group": "P4/mmm", "property": "magnetic ground state among collinear orders", "method": {"name": "r²SCAN", "program": "dft", "known_error": "On metals of V to Ni other than oxides and halides in our tests, it told rightly whether a magnet has a net moment or is an antiferromagnet in 82 of 96, made strong magnets' net moments 14% too large on average, and gave moments to 13 of 22 that have no magnetic order. Its competing phases and elements may have used any of our builds. Put on one zero, their energies agreed within 0.13 meV per atom in nine of ten, but about one magnetic run in fifty ended in another state."}, "notes": ["The moments are spins alone, and a site's is that within a sphere whose radius is about 0.4 of its atom's shortest bond.", "r²SCAN puts the magnetic metals Cr, Fe and Co too low in energy beside many of their compounds, so one that has been made can seem unstable, most of all where that element is among its competing phases.", "Plain r²SCAN's moments in the antiferromagnetic metals that we tested were about right where the measured ones are large, but 1 to 2 μB too high where those are about 2 μB or less. Plain r²SCAN also gives moments, small or large, to many metals that have no magnetic order."], "caution": "Some of these results are doubtful; see the notes after them.", "values": {"magnetic_order": "antiferromagnetic", "kind_of_order_is_decided_in_this_method": false, "net_moment_μB_per_formula_unit": 0.0, "site_moments_μB": {"La": [0.07, -0.07], "Co": [0.99, -0.99]}, "list_of_orders": [{"order": "the ground state's order (spins opposed in none of the Co–Co pairs at 2.86 Å, none at 5.23 Å and all at 6.11 Å)", "energy_meV_per_magnetic_atom": -2.0}, {"order": "parallel spins", "energy_meV_per_magnetic_atom": 0}, {"order": "spins opposed in none of the Co–Co pairs at 2.86 Å, all at 5.23 Å and none at 6.11 Å", "energy_meV_per_magnetic_atom": 18.9}, {"order": "spins opposed in none of the Co–Co pairs at 2.86 Å, all at 5.23 Å and all at 6.11 Å", "energy_meV_per_magnetic_atom": 19.0}, {"order": "spins opposed in all of the Co–Co pairs at 2.86 Å, none at 5.23 Å and all at 6.11 Å", "energy_meV_per_magnetic_atom": 153}]}, "structure": {"cell": {"a": 4.05, "c": 11.341}, "sites": [["Ba", "1a", 0, 0, 0], ["La", "1d", 0.5, 0.5, 0.5], ["Co", "4i", 0, 0.5, 0.2693], ["As", "2g", 0, 0, 0.3682], ["As", "2h", 0.5, 0.5, 0.168]], "relaxed_in": "r²SCAN", "starting_structure": "a calculated one, made by putting other elements into a structure from the Materials Project or the Crystallography Open Database and relaxing it with the learned potential PET-OMat"}, "ground_state": {"method": "r²SCAN", "program": "dft", "energy_above_hull_meV_per_atom": 36}, "notes_on_the_results": {"notes": ["By their coarse meshes of k-points, the list's energies can be several meV off.", "The magnetic order is undecided, since the lowest states are too close to rank with confidence. One of them has a net moment of 4.1 μB per formula unit, and the values are for another. Spins are parallel out to 5.96 Å, and opposed in all of the Co–Co pairs at 6.11 Å and in none at 6.40 Å. The spins form (001) layers 5.2 to 6.1 Å apart, two up and two down.", "This is the lowest state found from 15 collinear starts. The list's distances and energies, per Co, are from rougher runs with fewer k-points, on the structure relaxed from parallel spins. With the full k-points, and relaxed only where that promised a gain, this state lies 1.3 meV per Co below parallel spins. Relaxing this order promised next to no gain, so its structure is the one to which the parallel start relaxed. The list leaves out further states, from +35 up."]}}